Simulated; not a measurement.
{"formula": "KCo2PdCl8", "space_group": "P-1", "property": "magnetic ground state among collinear orders", "method": {"name": "r²SCAN+U+rVV10 (U = 2.3 eV on Co)", "program": "dft", "known_error": "On oxides and halides with a U in our tests, it told rightly whether a magnet has a net moment or is an antiferromagnet in 158 of 184, missed measured ordered moments by 0.3 μB on average, and gave an order to 10 of 11 that really have none. Its competing phases and elements may have used any of our builds. Put on one zero, their energies agreed within 0.13 meV per atom in nine of ten, but about one magnetic run in fifty ended in another state."}, "notes": ["The moments are spins alone, and a site's is that within a sphere whose radius is about 0.4 of its atom's shortest bond.", "A label such as Cl3 counts that element's sites, in the structure's order."], "caution": "Some of these results are doubtful; see the notes after them.", "values": {"magnetic_order": "ferrimagnetic", "kind_of_order_is_decided_in_this_method": false, "net_moment_μB_per_formula_unit": 5.0, "magnetisation_T": 0.2, "site_moments_μB": {"Co": 2.53, "Pd": -0.52, "Cl3": 0.07, "Cl1": -0.07}, "list_of_orders_from_another_structure_or_filling": [{"order": "parallel spins on Co with Pd opposed", "energy_meV_per_magnetic_atom": 0}, {"order": "spins opposed in none of the Co–Co pairs at 5.40 Å and all at 5.91 Å", "energy_meV_per_magnetic_atom": 0.5}, {"order": "spins opposed in 2/3 of the Co–Co pairs at 5.40 Å and 2/3 at 5.91 Å", "energy_meV_per_magnetic_atom": 16.2}, {"order": "spins opposed in all of the Co–Co pairs at 5.40 Å and all at 5.91 Å", "energy_meV_per_magnetic_atom": 16.2}]}, "structure": {"cell": {"a": 6.041, "b": 6.073, "c": 9.402, "alpha": 72.18, "beta": 74.41, "gamma": 61.88}, "sites": [["K", "1a", 0, 0, 0], ["Co", "2i", 0.2455, 0.2299, 0.2692], ["Pd", "1h", 0.5, 0.5, 0.5], ["Cl", "2i", 0.1342, 0.7883, 0.6669], ["Cl", "2i", 0.2204, 0.5705, 0.3414], ["Cl", "2i", 0.3293, 0.3178, 0.0209], ["Cl", "2i", 0.4221, 0.1512, 0.6526]], "relaxed_in": "r²SCAN+U+rVV10 (U = 2.3 eV on Co)", "starting_structure": "a calculated one from the Alexandria database"}, "ground_state": {"method": "r²SCAN+U+rVV10", "program": "dft", "energy_above_hull_meV_per_atom": 103}, "notes_on_the_results": {"notes": ["By their coarse meshes of k-points, the list's energies can be several meV off.", "The runs in the list of orders had another structure, spin state or filling of the orbitals than the ground state, so their energies don't measure the coupling of its spins.", "The crystal's relaxation began in space group R-3 with 12 atoms in the primitive cell, and didn't keep that symmetry.", "The magnetic order is undecided, since an order that lay near or below parallel spins in rougher runs has no final run on this structure. The values are for the lowest that has one. Spins are opposed in all of the Co–Pd pairs at 4.02 Å and in all at 4.20 Å.", "This is the lowest state found from 16 collinear starts. The list's distances and energies, per Co or Pd atom, are from rougher runs with fewer k-points, on the structure to which parallel spins first relaxed. With the two compared states relaxed and with the full k-points, the best other state whose large spins aren't parallel (spins opposed in 2/3 of the pairs at 5.40 Å and 1/3 at 5.91 Å) lies 2.9 meV per Co or Pd atom higher. The list leaves out further states, from +16.2 up.", "Parallel spins gain 36 meV per Co or Pd atom on leaving the crystal's symmetry, under which the electrons share a degenerate level's orbitals equally. That comes from filling some of those orbitals rather than others, together with the distortion, and mostly from the filling if the atoms hardly move.", "Another order, which lay 0.5 meV per Co or Pd atom above parallel spins in the rougher runs, has no final run on this state's structure. So their lead may be smaller.", "The electrons with a U may settle in several states, and this is the lowest that a search found in this cell.", "The crystal has moments on Pd, which has no U, and in our tests on such compounds the gap in r²SCAN+U+rVV10 was typically a third of HSE06's."]}}